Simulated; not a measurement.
{"formula": "RhSb2", "space_group": "P2_1/c", "property": "point defect", "of": {"defect": "Sn on Sb's site", "site": ["Sb", "4e", 0.1552, 0.1378, 0.8252]}, "method": {"name": "r²SCAN supercell at one k-point, searched from several starting structures in PBEsol, corrected for its size, and set against HSE06's band edges", "program": "VASP 6.6.1, with our DFT code for the band edges and the permittivity, and pydefect 0.10.1 for the correction", "known_error": "Twenty-four acceptors' levels were 0.26 eV from measured ones on average, and mostly too deep; formation energies were 0.5 eV off for Schottky and Frenkel pairs, nearly all in halides, and a like calculation of neutral oxygen vacancies was 0.8 eV off; those tests had no host whose gap r²SCAN closes."}, "notes": ["This method can miss carriers that trap themselves on low-spin Co in its oxides, so it may miss one on Rh here, and a shallow level may in truth be deep."], "caution": "Some of these results are doubtful; see the notes after them.", "values": {"host_band_gap_eV": 0.12, "stable_charges": [0, -1], "transition_levels": [{"charges": "0/-1", "above_valence_band_eV": 0.0, "below_conduction_band_eV": 0.11, "kind": "shallow acceptor"}], "formation_energy_with_fermi_level_at_valence_band_top_eV": {"0": 0.3, "-1": 0.3}, "formation_energy_with_fermi_level_in_mid_gap_eV": 0.24, "growth_for_these_energies": {"favours_the_defect": "most", "chemical_potentials_from_elements_at_0_K_eV": {"Sn": -0.11, "Sb": -0.26}, "in_equilibrium_with": ["solid RhSn₂ from the Materials Project"]}}, "structure": {"cell": {"a": 6.661, "b": 6.606, "c": 6.738, "beta": 116.21}, "sites": [["Rh", "4e", 0.2288, -0.0001, 0.2133], ["Sb", "4e", 0.1552, 0.1378, 0.8252], ["Sb", "4e", 0.349, 0.6357, 0.1274]], "relaxed_in": "r²SCAN", "starting_structure": "a measured one from the Crystallography Open Database"}, "ground_state": {"method": "r²SCAN", "program": "our DFT code", "energy_above_hull_meV_per_atom": 0, "magnetic_order": "none"}, "notes_on_the_results": {"notes": ["Charges from +1 to −1 were calculated, in a supercell of 48 atoms whose images lie 9.7 Å apart. There, at one mean-value k-point, away from Γ, VASP relaxed nine defect structures with PBEsol, and then, with r²SCAN, the best at each charge that the defect held. A relaxation stops, often at its first step in the second functional, once it is predicted to gain under 4 meV more in the first or 8 meV in the second, and that gain is counted. One that runs out of steps may have up to 50 meV left. The size correction (after Kumagai and Oba) uses a static permittivity of 32 to 35 by axis, from our DFT code's perturbation theory with r²SCAN. That functional gives this crystal a direct gap of only 0.18 eV, so the permittivity is a rough one, from a coarse k-mesh that avoids the points of high symmetry. Of two sites it is on the one that is lowest at a charge of −1, by 0.03 eV in PBEsol. Its other charges were started only there, and on another site its levels may differ.", "Aligned by the mean electrostatic potential, HSE06's valence-band top lies 0.16 eV below r²SCAN's, and its conduction-band bottom 0.11 eV below r²SCAN's, whose gap is 0.07 eV with the supercell's settings. Spin–orbit coupling is left out, and may narrow that gap by up to a few tenths of an eV. Unless it is said below, a deep level stays put while those edges move, so its depth changes by that edge's shift.", "The level (0/−1) is shallow: no deeper state of its hole was found by a search that began in PBEsol, and a hydrogen-like model with a calculated band mass of 0.3 free-electron masses binds it by under 0.01 eV.", "At a charge of −1, it has 3 Rh at 2.63 to 2.68 Å and 1 Sb at 2.87 Å, where Sb had 3 Rh at 2.61 Å and 1 Sb at 2.87 Å.", "The level (0/−1) lies so near the conduction-band bottom that the charge −1 may not be stable. With so narrow a gap in r²SCAN the bands are far from parabolic, so the band mass is rough, and so is a shallow level's depth. Only the nearest neighbours are listed, so longer bonds may be left out.", "The remaining notes are on the crystal's structure and ground state.", "In r²SCAN, a gap as narrow as this crystal's is often half the real one, or less."]}, "run_times": {"this_property": ["Our DFT code, r²SCAN single point, 2 runs (12 atoms): 11 s (32 k-points) and 26 s (144 k-points) on 4 vCPUs (AMD EPYC).", "Our DFT code, r²SCAN single point with band energies, 2 runs (12 atoms, 96 k-points): 9 s (bands at 56 k-points) and 18 s (bands at 155 k-points) on 16 vCPUs (AMD EPYC).", "Our DFT code, r²SCAN single point with band energies, 3 runs (12 atoms): from 13 s (72 k-points, bands at 4 k-points) to 20 s (96 k-points, bands at 20 k-points) on 4 vCPUs (AMD EPYC), summing to 51 s.", "Our DFT code, HSE06 single point with band energies, 3 runs (12 atoms, 64 k-points): from 4.1 min (bands at 5 k-points) to 5.5 min (bands at 7 k-points) on 16 vCPUs (AMD EPYC), summing to 14 min.", "Our DFT code, r²SCAN DFPT permittivity and Born charges with their ground state (12 atoms, 36 k-points): 4.1 min on 16 vCPUs (AMD EPYC).", "Our DFT code, r²SCAN DFPT Γ-point phonons with their ground state (12 atoms, 36 k-points): 15 min on 16 vCPUs (AMD EPYC).", "pydefect, finite-size charge corrections, 9 runs: 2 to 3 s each on 4 vCPUs, summing to 21 s.", "Its runs, timed or not, include those on the perfect crystal, and any on an element, but not those behind its hull of competing phases."]}}